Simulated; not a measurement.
{"formula": "TiNbO4", "space_group": "Cmmm", "property": "a calculation that gave no result", "of": {"calculation": "magnetocrystalline anisotropy", "settings": {"functional": "r2SCAN", "self-consistent": false}}, "method": {"name": "magnetocrystalline anisotropy, for the crystal as relaxed in r²SCAN+U (U = 1.4 eV on Ti)", "program": "dft"}, "notes": ["The remaining notes are on the crystal's structure and ground state.", "r²SCAN+U can choose the wrong magnetic order, or give one to a crystal that really has none.", "A U can give moments to a compound with one d electron that really has none, as it does the metal SrVO₃, and VO₂, whose ions really pair."], "caution": "The crystal's structure or ground state is in some doubt; see the notes after the results.", "structure": {"cell": {"a": 6.586, "b": 6.742, "c": 3.044}, "sites": [["Ti", "2a", 0, 0, 0], ["Nb", "2c", 0.5, 0, 0.5], ["O", "4h", 0.1956, 0, 0.5], ["O", "4i", 0, 0.3031, 0]], "relaxed_in": "r²SCAN+U (U = 1.4 eV on Ti)", "starting_structure": "a calculated one from the Materials Project"}, "ground_state": {"method": "r²SCAN+U", "program": "dft", "energy_above_hull_meV_per_atom": 22, "magnetic_order": "ferromagnetic"}, "notes_on_the_results": {"notes": ["The anisotropy is not settled, since the spins' response to spin–orbit coupling could not be solved.", "The remaining notes are on the crystal's structure and ground state.", "The crystal lies 22 meV per atom above another structure of this formula, one from Alexandria in space group C2/m.", "The crystal comes out as a metal with its U, which suits insulators: a U favours moments, and an order of charges or orbitals that would open a gap can be missed."]}, "run_times": {"this_calculation": ["r²SCAN single point with force-theorem magnetic anisotropy, stopped by an error (6 atoms, 686 k-points, spin-polarised): 13 s on 16 vCPUs (AMD EPYC)."]}}